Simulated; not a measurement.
{"formula": "AmCmV2O8", "space_group": "I-4m2", "property": "effective masses", "method": {"name": "r²SCAN without spin–orbit coupling or phonons, as the bare bands' conductivity masses, averaged over each edge's carriers at 300 K", "program": "The DFT code and BoltzTraP2 26.3.1"}, "notes": ["A carrier's mass is the harmonic mean over directions.", "The distance to the next band is the least at one k-point, among the states within 0.1 eV of the edge.", "The moments are held in their order, which a real crystal may have lost at 300 K. Another order, even of nearly the same energy, can halve or double a heavy mass.", "Values are capped at 50 mₑ. A heavier mass is only rough, and the interpolation's noise can make it far too light.", "The magnetic cell is 4 times as large as the crystal's primitive cell. That folds the bands, so the next band can be the same one, brought from another wavevector.", "In reality an actinide's 5f bands are much changed by spin–orbit coupling and by correlation, which are left out, so the figures for any edge that is made of them are only a rough guide.", "The remaining notes are on the crystal's structure and ground state.", "Nearly all the compounds of Am and Cm from which the hull is built are copies of like elements' compounds, so a missing competing phase is likelier than usual.", "A partly filled 5f shell has several states in r²SCAN, and a calculation can end in one that is up to 0.1 eV per atom above the lowest, with another gap and another ranking of the magnetic orders. In our tests against measurement, r²SCAN bound trivalent americium too weakly, by about 0.8 eV for each Am atom, and tetravalent by 0.4. So it can make americium divalent where it really isn't.", "The ground state's moments on americium are the spins alone, without the orbital moments that spin–orbit coupling brings. In trivalent americium, the usual kind, the orbital moment cancels the spin, so americium may really have no moment.", "r²SCAN puts the filled 5f levels of americium too high and the empty ones too low, so the real gap may be much wider than r²SCAN's, as it was by 1.5 to 2 eV in our tests of three dioxides.", "The ground state's band edges weren't searched for again with spin–orbit coupling, so its gap with that may be too wide. The ground state's two gaps alone don't show whether spin–orbit coupling has inverted the bands.", "With spin–orbit coupling a gap in r²SCAN is usually too narrow, unless the bands are inverted, so it needn't be nearer the real one than the gap without.", "r²SCAN can choose the wrong magnetic order, or give one to a crystal that really has none."], "caution": "Some of these results are doubtful; see the notes after them.", "structure": {"cell": {"a": 7.303, "c": 6.416}, "sites": [["Am", "2a", 0, 0, 0], ["Cm", "2c", 0, 0.5, 0.25], ["V", "2b", 0, 0, 0.5], ["V", "2d", 0, 0.5, 0.75], ["O", "8i", 0.1811, 0, 0.6691], ["O", "8i", 0.319, 0, 0.0801]], "relaxed_in": "r²SCAN", "starting_structure": "a guess, made by putting other elements into another crystal's structure, with its cell estimated from like compounds, by learned potentials and a fit to DFT's volumes"}, "values": {"electron_mass_mₑ": "over 50", "electron_masses_by_direction_mₑ": {"in the ab plane": "over 50", "along c": "over 50"}, "electron_density_of_states_mass_mₑ": 23, "effective_density_of_conduction_states_at_300_K_per_cm3": 2.7e+21, "distance_to_the_next_conduction_band_of_its_spin_eV": 0.0, "hole_mass_mₑ": "over 50", "hole_masses_by_direction_mₑ": {"in the ab plane": "over 50", "along c": "over 50"}, "hole_density_of_states_mass_mₑ": 28, "effective_density_of_valence_states_at_300_K_per_cm3": 3.7e+21, "distance_to_the_next_valence_band_of_its_spin_eV": 0.0}, "ground_state": {"method": "r²SCAN", "program": "dft", "energy_above_hull_meV_per_atom": 1, "magnetic_order": "antiferromagnetic"}, "notes_on_the_results": {"notes": ["Electrons: 110 mₑ in the ab plane and 470 along c, with a harmonic mean of 140. Their density-of-states mass, with all bands and valleys, is 22.7 mₑ. At the edge's own wavevector, the next band of its spin lies 0.05 eV higher. Among the states within 0.1 eV of the edge, that vertical distance falls to zero.", "Holes: 210 mₑ in the ab plane and 1300 along c, with a harmonic mean of 290. Their density-of-states mass, with all bands and valleys, is 27.7 mₑ. At the edge's own wavevector, the next band of its spin lies 0.02 eV lower. Among the states within 0.1 eV of the edge, that vertical distance falls to zero.", "The gap of these bands, 0.70 eV, is well under HSE06's, 3.13, so their edges may be other states than the real ones, or have other shapes."], "on_the_method": {"known_error": "We have no test on magnets or on bands as narrow as its electrons' and holes', whose masses depend strongly on the functional, and whose real carriers often hop as small polarons."}}, "run_times": {"this_property": ["r²SCAN single point with band energies, 7 runs (48 atoms, 4×4×4 k-mesh, spin-polarised): from 8.6 min (bands at 1 k-point) to 33 min (bands at 160 k-points) on 16 vCPUs (Intel Xeon), summing to 2.4 h.", "BoltzTraP2, band interpolation and Boltzmann transport (48 atoms, 16 bands, 17 irreducible k-points): 8 s on 4 vCPUs (AMD EPYC).", "Together these used 38 vCPU-hours."]}}